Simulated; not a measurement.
{"formula": "W2NI8", "space_group": "P-1", "property": "magnetic ground state among collinear orders", "method": {"name": "r²SCAN+U+rVV10 (U = 3 eV on W)", "program": "dft", "known_error": "On oxides and halides with a U in our tests, it told rightly whether a magnet has a net moment or is an antiferromagnet in 158 of 184, missed measured ordered moments by 0.3 μB on average, and gave an order to 10 of 11 that really have none. Its competing phases and elements may have used any of our builds. Put on one zero, their energies agreed within 0.13 meV per atom in nine of ten, but about one magnetic run in fifty ended in another state."}, "notes": ["The moments are spins alone, and a site's is that within a sphere whose radius is about 0.4 of its atom's shortest bond. That holds only a third to three quarters of a 4d or 5d ion's spin.", "A label such as I1 counts that element's sites, in the structure's order.", "The values with spin–orbit coupling rest on a further run, with no atom moved and the spins started along c. All the others leave it out.", "The polarisation is averaged over about 0.1 eV.", "The magnetic orders were compared without spin–orbit coupling, which is strong on W, and can change which is lowest."], "caution": "Some of these results are doubtful; see the notes after them.", "structure": {"cell": {"a": 7.166, "b": 7.249, "c": 7.405, "alpha": 90.71, "beta": 97.7, "gamma": 97.56}, "sites": [["W", "2i", 0.041, 0.9119, 0.7777], ["N", "1a", 0, 0, 0], ["I", "2i", 0.1137, 0.7919, 0.409], ["I", "2i", 0.2009, 0.6142, 0.9044], ["I", "2i", 0.308, 0.2923, 0.2965], ["I", "2i", 0.3858, 0.1236, 0.8004]], "relaxed_in": "r²SCAN+U+rVV10 (U = 3 eV on W)", "starting_structure": "a guess, made by putting other elements into another crystal's structure, and relaxing or resizing it with learned potentials"}, "values": {"magnetic_order": "ferromagnetic", "kind_of_order_is_decided_in_this_method": true, "net_moment_μB_per_formula_unit": 1.0, "magnetisation_T": 0.031, "site_moments_μB": {"W": 0.62, "N": -0.4, "I1": -0.06, "I2": -0.19, "I3": -0.15, "I4": -0.22}, "spin_polarisation_at_fermi_level_percent": 91, "with_spin_orbit": {"sizes_of_spin_moments_μB": {"W": 0.62, "N": 0.39, "I": {"from": 0.05, "to": 0.18}}, "net_spin_moment_μB_per_formula_unit": 1.35}, "without_it_on_the_same_k_points": {"sizes_of_spin_moments_μB": {"W": 0.62, "N": 0.4, "I": {"from": 0.06, "to": 0.22}}, "net_spin_moment_μB_per_formula_unit": 1.01}, "list_of_orders": [{"order": "parallel spins", "energy_meV_per_magnetic_atom": 0}, {"order": "spins opposed in none of the W–W pairs at 3.66 Å, all at 4.31 Å, none at 6.85 Å and none at 6.90 Å", "energy_meV_per_magnetic_atom": 18.0}, {"order": "spins opposed in none of the W–W pairs at 3.66 Å, none at 4.31 Å, none at 6.85 Å and all at 6.90 Å", "energy_meV_per_magnetic_atom": 44}, {"order": "spins opposed in none of the W–W pairs at 3.66 Å, all at 4.31 Å, none at 6.85 Å and all at 6.90 Å", "energy_meV_per_magnetic_atom": 48}, {"order": "spins opposed in all of the W–W pairs at 3.66 Å, none at 4.31 Å, none at 6.85 Å and none at 6.90 Å (0.4 μB on W)", "energy_meV_per_magnetic_atom": 168}]}, "ground_state": {"method": "r²SCAN+U+rVV10", "program": "dft", "energy_above_hull_meV_per_atom": 105}, "notes_on_the_results": {"notes": ["By their coarse meshes of k-points, the list's energies can be several meV off.", "The pairs that N bridges at over 140° are W–N–W at 3.66 Å (180°).", "This is the lowest state found from 18 collinear starts. The list's distances and energies, per W, are from rougher runs with fewer k-points, on the structure relaxed from parallel spins. With the two compared states relaxed and with the full k-points, the best other state lies 16.9 meV per W higher. The list leaves out further states, from +54 up.", "The electrons with a U may settle in several states, and this is the lowest that a search found in this cell.", "The minority spin has a gap of 2.03 eV, with the Fermi level within 0.05 eV of its lower edge.", "A U works against bonds between atoms of Mo or W, and favours moments in their place. In our tests the U stretched the Mo–Mo pairs of four halides 0.6 to 0.7 Å beyond their measured lengths, which r²SCAN alone missed by 0.2 to 0.3. It stretched two other crystals' by 0.2, and left several as they were. In this crystal, atoms of Mo or W have moments, and their polyhedra share edges or faces. Not all such neighbours really bond. But if these do, their moments, their couplings and the gap may be false, and a form with shorter bonds may be more stable.", "The crystal comes out as a metal with its U, which suits insulators: a U favours moments, and an order of charges or orbitals that would open a gap can be missed."]}}